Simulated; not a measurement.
{"formula": "Zr3NiPt2ZnIn2", "space_group": "Amm2", "property": "relaxed structure and formation energy", "method": {"name": "r²SCAN", "program": "dft", "known_error": "On alloys and other crystals with few anions or none in our tests, it missed measured formation enthalpies by 0.05 eV per atom and volumes by 1.5% on average. Its competing phases and elements may have used any of our builds. Put on one zero, their energies agreed within 0.13 meV per atom in nine of ten, but about one magnetic run in fifty ended in another state."}, "notes": ["A learned potential took the relaxation's first steps, and DFT finished it. No distortion of lower symmetry was looked for, except any that an order of spins or orbitals brings, so the crystal may be unstable against one.", "The values with spin–orbit coupling rest on a further run, with no atom moved. All the others leave it out.", "The hull is built from a list of measured and predicted phases of these elements, in the same method. Most of those were relaxed by a learned potential and then loosely by DFT, which in a few left the potential's cell as it was.", "In our tests the cohesive energies of 22 transition metals missed by 0.4 eV per atom on average, and a compound carries its elements' errors in proportion.", "The states at the Fermi level are averaged over about 0.1 eV.", "A label such as Zr1 counts that element's sites, in the structure's order.", "Our list of phases has no other structure of this formula, so none was compared."], "values": {"formation_energy_eV_per_atom": -0.798, "energy_above_hull_meV_per_atom": 0, "cohesive_energy_eV_per_atom": 5.17, "band_gap_eV": 0.0, "states_at_fermi_level_per_eV_per_atom": 0.3, "unenhanced_sommerfeld_coefficient_mJ_per_K2_per_mol_of_atoms": 0.71, "density_g_per_cm3": 10.35, "volume_Å3_per_atom": 18.15, "magnetic_order": "none", "formation_energy_with_spin_orbit_eV_per_atom": -0.797, "band_gap_with_spin_orbit_eV": 0.0, "states_at_fermi_level_with_spin_orbit_per_eV_per_atom": 0.29, "dimensions_of_bonding": 3, "is_polar": true, "nearest_neighbours_Å": {"Ni–Zn": 2.47, "Ni–In": 2.61, "Pt–Zn": 2.73, "Zr–Ni": 2.78, "Zr–Pt": 2.78}, "neighbours": {"Zr1": "4 Pt at 2.81 Å, 2 Zn at 2.94 Å, 4 In at 3.17 Å, 1 Ni at 3.26 Å and 2 Zr at 3.46 Å", "Zr2": "1 Ni at 2.78 Å, 4 Pt (2 at 2.78 and 2 at 2.95 Å), 2 Zn at 3.02 Å, 4 In (2 at 3.13 and 2 at 3.17 Å) and 2 Zr at 3.46 Å", "Ni": "2 Zn at 2.47 Å, 4 In at 2.61 Å and 3 Zr (2 at 2.78 and 1 at 3.26 Å)", "Pt": "1 Zn at 2.73 Å, 6 Zr (2 at 2.78, 2 at 2.81 and 2 at 2.95 Å) and 2 In at 2.82 Å", "Zn": "2 Ni at 2.47 Å (89° apart), 2 Pt at 2.73 Å and 6 Zr (2 at 2.94 and 4 at 3.02 Å)", "In": "2 Ni at 2.61 Å, 2 Pt at 2.82 Å, 6 Zr (2 at 3.13 and 4 at 3.17 Å) and 1 In at 3.19 Å"}, "shortest_distances_of_other_pairs_Å": {"Zn–In": 3.3, "Ni–Ni": 3.46, "Pt–Pt": 3.46, "Zn–Zn": 3.46}, "lowest_mixture_of_other_formulas": [{"formula": "ZrNiIn", "space_group": "Pmma", "share_of_atoms": 0.333, "formation_energy_eV_per_atom": -0.497, "structure_is_from": "Alexandria"}, {"formula": "ZrPtIn", "space_group": "P-62c", "share_of_atoms": 0.333, "formation_energy_eV_per_atom": -0.932, "structure_is_by_analogy": true}, {"formula": "ZrPtZn", "space_group": "Cmcm", "share_of_atoms": 0.333, "formation_energy_eV_per_atom": -0.914, "structure_is_from": "Alexandria"}], "energy_above_that_mixture_meV_per_atom": -17}, "structure": {"cell": {"a": 3.461, "b": 12.76, "c": 7.395}, "sites": [["Zr", "2a", 0, 0, 0], ["Zr", "4d", 0, 0.1909, 0.3789], ["Ni", "2a", 0, 0, 0.5592], ["Pt", "4e", 0.5, 0.1661, 0.0879], ["Zn", "2b", 0.5, 0, 0.3214], ["In", "4e", 0.5, 0.125, 0.7126]], "relaxed_in": "r²SCAN", "before_relaxation": {"source": "a calculated one from the Open Quantum Materials Database", "space_group": "Amm2", "cell": {"a": 3.471, "b": 12.879, "c": 7.448}, "sites": [["Zr", "2a", 0, 0, 0], ["Zr", "4d", 0, 0.1902, 0.3823], ["Ni", "2a", 0, 0, 0.5651], ["Pt", "4e", 0.5, 0.1658, 0.0912], ["Zn", "2b", 0.5, 0, 0.3223], ["In", "4e", 0.5, 0.1266, 0.7166]]}}, "notes_on_the_results": {"notes": ["The formation energy is relative to ω-Zr (lower in r²SCAN than its usual form), ferromagnetic fcc Ni, fcc Pt, hcp Zn and tetragonal In.", "No lower state came from starting with parallel spins."]}, "run_times": {"relaxation_and_ground_state": ["The learned potential PET-OMat, first guess at the structure, which DFT may not use (9 atoms): 9 s on 4 vCPUs (AMD EPYC).", "r²SCAN single point, 5 runs (9 atoms): from 11 s (224 k-points, light settings) to 32 s (528 k-points) on 4 vCPUs (AMD EPYC), summing to 1.8 min.", "r²SCAN relaxation (9 atoms, 210 k-points, 5 steps): 12 s on 16 vCPUs (AMD EPYC).", "r²SCAN single point with band energies (9 atoms, 252 k-points, bands at 232 k-points): 16 s on 16 vCPUs (AMD EPYC).", "r²SCAN single point with density of states (9 atoms, 144 k-points, 1,152-point k-mesh for the density of states): 13 s on 16 vCPUs (AMD EPYC).", "r²SCAN+SOC single point with density of states (9 atoms, 144 k-points, 1,152-point k-mesh for the density of states): 39 s on 16 vCPUs (AMD EPYC).", "Together these used 29 vCPU-minutes."]}}